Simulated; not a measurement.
{"material": "amorphous Ge₃₀Sb₂₁S₄₉", "nominal_atomic_percent": {"Ge": 30.0, "S": 49.0, "Sb": 21.0}, "how_its_cells_were_made": "A learned potential (a NEP) cooled 6 melts of about 100 atoms (starting temperature 1200 K) at 0.7 K/ps, under 0.3 GPa, and another, PET-MAD, annealed them. VASP, in r²SCAN+rVV10 without spin, then relaxed each glass's atoms and volume at 0 K. The melts were cooled under a load, which was chosen to bring six trial glasses near their measured densities. So fast a quench leaves more disorder than a real glass has, and the composition may really crystallise or unmix.", "cell": "Number 1 of 6. One cell's values scatter about the glass's.", "atoms_in_the_cell": {"Ge": 29, "S": 47, "Sb": 20}, "structure": {"method": "A learned potential's quench, last relaxed in r²SCAN+rVV10 by our DFT code.", "cubic_cell_side_angstrom": 13.568, "positions_angstrom": {"Ge": [[13.21, 1.53, 9.5], [6.09, 3.95, 2.59], [2.49, 3.86, 0.48], [7.52, 10.31, 12.09], [10.31, 10.84, 10.7], [8.07, 7.63, 4.56], [12.9, 10.43, 13.51], [1.08, 4.14, 7.74], [12.83, 1.69, 13.03], [11.62, 8.12, 5.85], [8.66, 6.12, 2.0], [0.83, 2.7, 5.74], [6.27, 12.57, 1.21], [8.5, 4.61, 7.75], [9.87, 12.55, 0.4], [5.21, 2.74, 7.72], [0.23, 12.93, 7.29], [5.42, 2.6, 10.69], [8.75, 8.55, 8.09], [4.0, 11.08, 5.74], [11.29, 4.07, 1.18], [6.62, 12.13, 8.12], [1.62, 0.39, 2.25], [11.48, 0.69, 1.31], [5.36, 0.86, 4.32], [1.47, 8.46, 11.61], [11.7, 5.88, 8.77], [3.32, 1.89, 3.34], [5.67, 11.9, 3.97]], "S": [[12.7, 4.16, 2.88], [4.45, 2.77, 1.42], [13.4, 8.24, 13.14], [9.91, 2.34, 1.5], [5.44, 4.52, 11.8], [10.13, 8.46, 10.15], [7.86, 8.15, 2.23], [1.65, 0.62, 5.77], [12.46, 9.48, 7.35], [10.18, 4.09, 9.12], [12.87, 7.52, 4.14], [10.08, 9.39, 4.69], [5.05, 4.7, 6.78], [11.85, 0.89, 11.16], [5.42, 0.66, 11.68], [12.52, 3.91, 12.91], [5.1, 0.86, 6.59], [7.05, 2.7, 9.08], [2.38, 10.49, 11.5], [7.0, 10.21, 9.48], [0.26, 3.64, 9.81], [2.63, 11.97, 1.76], [5.45, 5.73, 3.71], [9.29, 5.66, 4.03], [8.88, 13.47, 12.19], [1.35, 0.12, 9.36], [7.14, 11.4, 5.88], [12.64, 10.8, 10.15], [10.23, 6.75, 6.96], [3.28, 7.35, 12.42], [12.15, 1.09, 7.63], [0.93, 7.46, 9.68], [12.62, 10.7, 2.21], [7.41, 6.65, 8.87], [3.66, 2.49, 9.32], [7.41, 4.6, 0.94], [7.02, 2.38, 3.83], [8.42, 11.95, 1.95], [5.66, 11.07, 13.14], [6.9, 8.05, 12.27], [10.08, 11.73, 7.65], [13.06, 5.43, 6.85], [10.4, 6.05, 0.59], [10.61, 10.47, 13.1], [8.76, 1.13, 6.45], [4.39, 9.08, 2.78], [1.8, 10.77, 5.14]], "Sb": [[4.47, 6.9, 1.67], [1.26, 9.22, 7.87], [1.74, 5.76, 2.18], [3.01, 5.03, 11.6], [8.52, 6.72, 11.12], [3.96, 11.87, 8.34], [1.86, 1.32, 13.3], [0.49, 12.09, 11.62], [12.82, 0.16, 3.59], [9.37, 12.54, 5.46], [2.0, 9.81, 2.86], [4.76, 9.17, 9.05], [7.16, 1.22, 13.35], [11.92, 2.71, 4.75], [8.87, 0.09, 8.67], [3.24, 5.7, 8.27], [11.26, 8.66, 2.6], [5.01, 8.6, 6.21], [2.44, 7.33, 6.05], [2.62, 4.22, 4.44]]}}, "density": {"method": "The volume that VASP's r²SCAN+rVV10 gave after the learned potential's quench.", "known_error": "It was about 4% under the measured density in 32 chalcogenide glasses and films.", "g_per_cm3": 4.02}, "thermal_conductivity": {"method": "Calculated by the harmonic theory of Allen and Feldman, in r²SCAN+rVV10 without spin, by our plane-wave PAW DFT code. That relaxed the cell's atoms again at its volume, to 0.003 eV/Å, and found its force constants by perturbation theory, at 300 eV and Γ. They were interpolated to 4×4×4 wavevectors, with the long-ranged forces of the Born charges. A mode's diffusivity sums its couplings to the others by the heat flux, and we gave that sum's delta function a Gaussian's standard deviation of 0.53 meV, which is four spacings of the lower half of the modes. The modes have Bose–Einstein statistics, and the structure is frozen at every temperature. Anharmonicity, the long free paths of sound waves, any electrons' heat and a film's interfaces are left out.", "known_error": "It usually reads low, and it failed its check on changes. For about 35 chalcogenide glasses and films at room temperature, it gave a median of about 0.75 of the measured value, and 0.6 to 1.15 for eight in ten. Most bulk selenides read about 0.7, as did Ge₂Sb₂Te₅, the best-measured film, while one laboratory's films and two Te-rich glasses mostly read high. It followed the changes among bulk Ge–Ga–Se glasses, but among like tellurides it did worse than assuming none. Other temperatures are unchecked, and many such glasses soften or crystallise below 600 K.", "at_300_k_w_per_m_k": 0.185, "along_x_y_and_z_at_300_k_w_per_m_k": [0.182, 0.185, 0.188], "by_temperature_w_per_m_k": {"100 K": 0.156, "150 K": 0.171, "200 K": 0.178, "250 K": 0.183, "300 K": 0.185, "400 K": 0.188, "500 K": 0.189, "600 K": 0.19}}, "dielectric_response": {"method": "Perturbation theory in r²SCAN+rVV10 by our DFT code, on one shifted k-point, with the ions' part from the harmonic modes at Γ. One soft mode can dominate that part in a cell.", "known_error": "These weren't checked against measurements, and defect levels in a quenched cell's gap can inflate them. In 99 chalcogenide cells the electronic constant was a median 6% above that of a method in VASP, and the static one 9%. In this cell, the program warned that the k-points may be too few for this response.", "electronic_dielectric_constant": 9.38, "static_dielectric_constant": 16.5, "mean_born_charges_e": {"Ge": 2.18, "S": -1.94, "Sb": 1.41}}, "run_times": ["r²SCAN+rVV10 relaxation, perturbation theory with a field and Allen–Feldman sums in our DFT code (96 atoms): 427 s on 16 vCPUs (AMD EPYC)."]}